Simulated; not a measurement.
{"title": "A matched pair for the selective deposition of W: WOCl₄, with no inhibitor, on TiN(100) and on Al₂O₃", "precursor": "WOCl₄ [tetrachlorooxotungsten]", "co-reactant": "H₂ [hydrogen]", "series": ["Selective deposition: each precursor, with no inhibitor, on two surfaces. The first is bare TiN(100), and the second is amorphous Al₂O₃ with 7.2 OH per nm²"], "method": "Plane-wave PAW DFT, on periodic slabs. Learned potentials quenched any glass and proposed the poses and paths, and r²SCAN+rVV10 refined the lowest, so it gives the structures, bond lengths and charges. The other functionals' energies are single points on those structures, with hybrids only where the slab has a gap. A lower pose or path may exist, and only a few sorts of first reaction were searched.", "known_errors": "Such calculations failed our test of whether they predict a measured selectivity. A kinetic rule, which we fixed beforehand, turned their energies into a call of growth on one surface, on the other, or with no selectivity. It was right for 22 of 50 published cases (44%), where always saying “no selectivity” is right for 25. Of the 25 selective cases it got 6 and had 3 backwards, and it called 9 of the other 25 selective. Where all the functionals agreed it was right for 19 of 38. On 24 further cases it got 11, as does that same guess. This tests the slabs, the energies and that rule together, and says nothing of any one energy's accuracy. The simpler comparisons of rates that are given here weren't tested themselves, and neither they nor the methods' agreement should be read as a forecast of whether or where a film grows. Each surface is one small, ideal patch, which is taken to stay as it is. A rate is that of the most reactive site that was found, however scarce, so a face with few such sites can seem as reactive as one with many. Steps, grain boundaries, dirt, later reactions, the precursor's decomposition in the gas and the growth of nuclei are left out, so a ratio of first steps' rates isn't a film's selectivity. This method's transition states missed our check against measurements: r²SCAN+rVV10 put 18 of 19, mostly of small molecules on silicon and metals, lower against the gas than experiments do, and was off by 0.38 eV on average (76% of their mean size, or 3.7 decades in a rate at 250 °C), and rev-vdW-DF2 by 0.30 eV (59%). A second check judged r²SCAN+rVV10's mean errors by pass marks that we fixed beforehand. Its measurements are mostly of small molecules, and its desorptions mostly of weakly bound ones, near 200 K. The 55 free-energy barriers to desorption from metals were 22% off, mostly too high, which passes, but is no better than guessing one value for all (rev-vdW-DF2 was 30% off, mostly too low, and misses). Without Au and Ag r²SCAN+rVV10's error is 32%, which would miss. The 31 on bare oxides and graphite were 18% off, which passes (rev-vdW-DF2 was 29% off, and misses). The 20 prefactors of desorption were 1.5 decades off, mostly too high, which only just passes, but is no better than guessing one value for all. The 16 free-energy barriers to a first reaction on metals were 26% off, mostly too low, which misses (rev-vdW-DF2 was 26% off, mostly too low, and misses). The 14 free-energy barriers to a layer's decomposition on metals were 51% off, mostly too high, which misses, and is no better than guessing one value for all (rev-vdW-DF2 was 50% off, and misses). The worst was four times too high, in a perfect layer that left its fragments no free site, and 3 more layers gave no value. The 10 chances that a precursor reacts at a collision were 4.2 decades off, too high in 8, which misses, and is no better than guessing one value for all (rev-vdW-DF2 was 4.0 decades off, too high in 8, and misses). About half of those references are our estimates from the dose that saturates a face, whereas the calculation is for its best site. The 12 chances that H₂ or CH₄ reacts at a collision with a metal were 1.6 decades off, too high in 12, which passes (rev-vdW-DF2 was 1.0 decades off, too high in 10, and passes). The 43 full layers' densities were 27% off, which misses. On metals the outcome was right for 42 of 43 molecules that react on heating, and 18 of 27 that leave whole, which misses. Another 5 of its slowest cases hadn't ended. No rate was checked for a precursor of Mo, Ru or Hf, on a native oxide, or for any precursor on a layer. The Al₂O₃ slab isn't in its lowest form. The values here count from the slab as it was prepared, unless they say otherwise.", "definitions": "Energies are electronic ones, in eV, with no zero-point term. A binding energy, a top and a reaction energy count from the surface and the molecule apart, and are negative where they lie lower. A reaction's top is its highest saddle, or what stands in for one, and its products may lie higher still. Its barrier is that top above the whole molecule's bound state, as it's given. No barrier was searched between that state and the gas or a path's start, so the desorption barrier is taken as the binding's size. A reaction's values are those of the site where its path was followed, and its product may lie lower at another. A table of the fastest reaction's rates takes each method's own fastest at each temperature. A star marks what is bound to the surface, and ·H a molecule or ligand that has taken up a hydrogen.", "rates": {"about": "Rates are by transition-state theory, from each named method's energies on r²SCAN+rVV10's structures, with a value for each temperature. The spread is the range of the methods' logarithms. rev-vdW-DF2 and optB88-vdW are close kin, so their agreement shows little. Gases are ideal, with their translation, rigid rotation, symmetry number and spin. Calculated vibrations are r²SCAN+rVV10's harmonic ones, of the whole molecule and of the surface's light atoms that it engages. A small imaginary one counts as real, and any under 50 cm⁻¹ is raised to that. Estimated vibrations come from a rule of ours, which turns a gas's rigid motions into soft vibrations and is fitted to calculated ones, so their prefactors are only typical ones. On 919 calculated states, most of them outside that fit, it misses the free energy's thermal part by 12% on average (about 13-fold in a rate at 280 °C), and by far more with bulky ligands, so it's shifted to match a like calculated state where there is one. Every site is taken to cover 0.2 nm², to match the calculated one, to ignore its neighbours and to trap each molecule that strikes it while it's empty. Desorption follows from that by detailed balance. “At once” marks a constant over kT/h, about 10¹³ s⁻¹, where this theory fails and no spread is given. A reaction's rate is how fast an unreacted site is converted for good, if that were its only reaction. A product can fall back until its by-product leaves, or until a further step uses it up, which is assumed to take a second. Only the time that a site spends unreacted is counted, so a rate can exceed that step's. An H atom that splits off an arriving molecule on a metal is assumed not to return. The rate includes the wait for a molecule, so it can't exceed the collisions, and methods that all reach that limit may still differ on the barrier. Tunnelling, other conformers and a weakly bound molecule's free gliding are left out, so the spread isn't the whole error. These are single steps on an ideal face, and not rates of growth.", "celsius": [250, 400, 550], "pressures_Pa": {"precursor": 10, "co-reactant": 100}}, "surfaces": {"TiN(100)": {"is": "bare TiN(100)", "work_function_eV": {"r²SCAN+rVV10": 2.79}}, "Al₂O₃": {"is": "amorphous Al₂O₃ with 7.2 OH per nm²", "note": "This is one patch of 1.1 nm² of one glass, whose sites differ from each other and from other patches'.", "slab's_band_edges_from_the_vacuum_eV": {"r²SCAN+rVV10": {"highest_filled": -6.72, "lowest_empty": -2.14}, "HSE06-D3(BJ)": {"highest_filled": -7.6, "lowest_empty": -1.92}}}}, "precursor_on_the_clean_surfaces": {"TiN(100)": {"whole_molecule": {"held_by": "1 bond between its O and the face's Ti, 1 bond between its W and the face's N and 3 bonds between its Cl and the face's Ti", "shortest_distances_Å": {"its O to the face's Ti": 2.01, "its W to the face's N": 2.14, "its Cl to the face's Ti": 2.42}, "its_most_stretched_bond": "W–Cl, by 12%", "bader_charge_of_the_bound_molecule_e": -1.3, "binding_energy_eV": {"r²SCAN+rVV10": -5.09, "rev-vdW-DF2": -4.44, "optB88-vdW": -4.62, "spread": "0.65 eV (13%)"}, "vibrations": "calculated", "desorption": {"log10_prefactor_per_second_at_400_C": 18.3, "log10_rate_constant_per_second": {"r²SCAN+rVV10": [-29.5, -18.8, -12.1], "rev-vdW-DF2": [-23.2, -13.9, -8.1], "optB88-vdW": [-24.9, -15.3, -9.2], "spread": [6.3, 4.9, 4.0]}}}, "fastest_reaction_by_r²SCAN+rVV10_at_400_C": {"equation": "WOCl₄ → WOCl₃* + Cl*", "doubts": ["Some of these results are doubtful; see the notes after them."], "sort": "scission of its W–Cl bond", "lengths_at_its_top_Å": {"W–Cl, parting": 3.51}, "bader_charge_of_the_gas's_atoms_at_its_end_e": -1.72, "barrier_eV": {"r²SCAN+rVV10": 0.72, "rev-vdW-DF2": 0.72, "optB88-vdW": 0.69, "spread": "0.03 eV (4%)"}, "top_eV": {"r²SCAN+rVV10": -4.38, "rev-vdW-DF2": -3.72, "optB88-vdW": -3.93, "spread": "0.66 eV (15%)"}, "reaction_energy_eV": {"r²SCAN+rVV10": -5.16, "rev-vdW-DF2": -4.43, "optB88-vdW": -4.66, "spread": "0.73 eV (14%)"}, "vibrations": "calculated", "log10_prefactor_per_second_at_400_C": 12.8, "notes_on_the_results": {"doubts": ["By r²SCAN+rVV10 at 400 °C its product mostly falls back, so its rate rests on the assumed further step, and would be higher if that is quicker."]}}, "log10_rate_of_the_fastest_reaction_per_site_per_second": {"r²SCAN+rVV10": [0.9, 0.8, 0.7], "rev-vdW-DF2": [0.2, 0.2, 0.2], "optB88-vdW": [0.6, 0.6, 0.5], "spread": [0.7, 0.6, 0.5]}}, "Al₂O₃": {"cell": "1.11 nm², 111 atoms before the gas, 1×1 k-points and 540 eV", "doubts": ["Some of these results are doubtful; see the notes after them."], "whole_molecule": {"held_by": "1 bond between its W and the face's O, 2 hydrogen bonds between its Cl and the face's H and 1 hydrogen bond between its O and the face's H", "shortest_distances_Å": {"its W to the face's O": 2.02, "its Cl to the face's H": 2.09, "its O to the face's H": 2.17}, "its_most_stretched_bond": "W–Cl, by 12%", "bader_charge_of_the_bound_molecule_e": -0.21, "binding_energy_eV": {"r²SCAN+rVV10": -1.79, "rev-vdW-DF2": -1.46, "optB88-vdW": -1.69, "HSE06-D3(BJ)": -1.96, "ωB97M-V": -1.88, "spread": "0.50 eV (28%)"}, "vibrations": "calculated", "desorption": {"log10_prefactor_per_second_at_400_C": 17.8, "log10_rate_constant_per_second": {"r²SCAN+rVV10": [2.3, 5.7, 7.9], "rev-vdW-DF2": [5.4, 8.2, 9.9], "optB88-vdW": [3.2, 6.5, 8.5], "HSE06-D3(BJ)": [0.6, 4.5, 6.9], "ωB97M-V": [1.3, 5.0, 7.3], "spread": [4.8, 3.7, 3.0]}}}, "fastest_reaction_by_r²SCAN+rVV10_at_400_C": {"equation": "O–H* + WOCl₄ → O–WOCl₃* + HCl", "sort": "exchange of its Cl with the face's O–H", "lengths_at_its_top_Å": {"O–H, parting": 1.26, "H–Cl, forming": 1.52, "W–O, forming": 1.88}, "barrier_eV": {"r²SCAN+rVV10": 0.41, "rev-vdW-DF2": 0.37, "optB88-vdW": 0.39, "HSE06-D3(BJ)": 0.45, "ωB97M-V": 0.53, "spread": "0.16 eV (39%)"}, "top_eV": {"r²SCAN+rVV10": -1.37, "rev-vdW-DF2": -1.09, "optB88-vdW": -1.3, "HSE06-D3(BJ)": -1.5, "ωB97M-V": -1.36, "spread": "0.41 eV (30%)"}, "reaction_energy_with_the_by_product_in_the_gas_eV": {"r²SCAN+rVV10": -1.25, "rev-vdW-DF2": -1.05, "optB88-vdW": -1.2, "HSE06-D3(BJ)": -1.44, "ωB97M-V": -1.41, "spread": "0.39 eV (31%)"}, "desorption_barrier_of_the_by_product_eV": {"r²SCAN+rVV10": 0.52, "rev-vdW-DF2": 0.43, "optB88-vdW": 0.53, "HSE06-D3(BJ)": 0.53, "ωB97M-V": 0.55, "spread": "0.12 eV (23%)"}, "vibrations": "calculated", "log10_prefactor_per_second_at_400_C": 13.4}, "log10_rate_of_the_fastest_reaction_per_site_per_second": {"r²SCAN+rVV10": [4.1, 4.0, 4.0], "rev-vdW-DF2": [4.1, 4.0, 4.0], "optB88-vdW": [4.1, 4.0, 4.0], "HSE06-D3(BJ)": [4.1, 4.0, 4.0], "ωB97M-V": [4.1, 4.0, 4.0], "spread": [0.0, 0.0, 0.0]}, "other_reactions": [{"equation": "WOCl₄ → WOCl₃* + Cl*, with one of the face's O pulled off it and onto the W in the product's settled form", "doubts": ["Some of these results are doubtful; see the notes after them."], "r²SCAN+rVV10": {"reaction_energy_eV": -2.26}, "notes_on_the_results": {"doubts": ["At 400 °C its product mostly falls back.", "Its reaction energy is that of a lower form of the product, to which no way was calculated."]}}], "notes_on_the_results": {"doubts": ["One of the face's protons moved to, or well towards, another atom under the bound molecule. The binding includes that, and no barrier to it was searched for."]}}}, "co_reactant_on_the_clean_surface": {"TiN(100)": {"whole_molecule": {"held_by": "no bond or hydrogen bond, going by distances", "shortest_distances_Å": {"its H to the face's Ti": 2.24}, "bader_charge_of_the_bound_molecule_e": -0.02, "binding_energy_eV": {"r²SCAN+rVV10": -0.18, "rev-vdW-DF2": -0.12, "optB88-vdW": -0.13, "spread": "0.06 eV (33%)"}, "vibrations": "calculated", "desorption": {"log10_rate_constant_per_second": {"r²SCAN+rVV10": ["at once", "at once", "at once"], "rev-vdW-DF2": ["at once", "at once", "at once"], "optB88-vdW": ["at once", "at once", "at once"]}}}, "fastest_reaction_by_r²SCAN+rVV10_at_400_C": {"equation": "H₂ → H* + H*, on the face's metal atoms", "doubts": ["Some of these results are doubtful; see the notes after them."], "sort": "scission of its H–H bond on the face's metal atoms", "lengths_at_its_top_Å": {"H–H, parting": 1.4}, "bader_charge_of_the_gas's_atoms_at_its_end_e": -1.01, "barrier_eV": {"r²SCAN+rVV10": 1.18, "rev-vdW-DF2": 1.27, "optB88-vdW": 1.26, "spread": "0.09 eV (8%)"}, "top_eV": {"r²SCAN+rVV10": 1.01, "rev-vdW-DF2": 1.16, "optB88-vdW": 1.13, "spread": "0.15 eV (15%)"}, "reaction_energy_eV": {"r²SCAN+rVV10": 0.34, "rev-vdW-DF2": 0.64, "optB88-vdW": 0.52, "spread": "0.30 eV (88%)"}, "vibrations": "calculated", "log10_prefactor_per_second_at_400_C": 12.2, "notes_on_the_results": {"doubts": ["By r²SCAN+rVV10 at 400 °C its H could return within a second, so its rate holds only if that H is carried off."]}}, "log10_rate_of_the_fastest_reaction_per_site_per_second": {"r²SCAN+rVV10": [-5.1, -3.0, -1.7], "rev-vdW-DF2": [-6.6, -4.2, -2.6], "optB88-vdW": [-6.3, -4.0, -2.5], "spread": [1.5, 1.2, 0.9]}, "other_reactions": [{"equation": "H₂ → H* + H*, with one H going to the face's N", "r²SCAN+rVV10": {"top_eV": 0.68, "reaction_energy_eV": 0.59}, "notes_on_the_results": {"doubts": ["At 400 °C its product mostly falls back."]}}]}}, "comparison": {"about": "These are calculated steps on ideal slabs, and no forecast of whether or where a film grows, even where the methods agree. A rule that we built on such steps called 22 of 50 published cases of selective deposition rightly (44%), where always saying “no selectivity” gets 25. What follows comes from the same states as the rates above. The precursor's uptake is how often an empty site gains it for at least a second. Where the bound molecule stays that long, every collision is assumed to count, less any that a calculated saddle before that state turns back. Otherwise it's the collisions times the chance of its likeliest reaction that leaves its central atom there. It has a range where a product can fall back or carry that atom off, or where the whole molecule, if it ignored its neighbours, would fill most sites but leaves within a second, as the further step that uses that state up takes a second or no time. Where r²SCAN+rVV10 has a by-product leave within that second, its calculated exit is the further step, and gives no range.", "log10_of_the_precursor's_uptake_on_TiN(100)_over_that_on_Al₂O₃": {"r²SCAN+rVV10": [0.0, 0.0, 0.0], "rev-vdW-DF2": [0.0, 0.0, 0.0], "optB88-vdW": [0.0, 0.0, 0.0], "spread": [0.0, 0.0, 0.0]}, "at_400_C": "By r²SCAN+rVV10, on TiN(100) the precursor binds by 5.1 eV and stays, and is assumed to be taken up at every collision, which is an upper limit, as any barrier on its way in is left out. On Al₂O₃ the precursor is taken up by reacting (O–H* + WOCl₄ → O–WOCl₃* + HCl), at about 10^4 s⁻¹. Its calculated uptake is within tenfold on the two by all 3 methods. It's over 1 s⁻¹ on both by all 3 methods."}, "run_times": {"about": "Measured hours of all the calculations that this pair draws on, most of which other records share. A card is a GPU.", "programs": ["dft", "dft", "PET-MAD-S 1.6.0", "simple-dftd3 1.7"], "r²SCAN+rVV10": {"core_hours": 343.29}, "rev-vdW-DF2": {"core_hours": 38.32}, "optB88-vdW": {"core_hours": 24.18}, "HSE06-D3(BJ)": {"core_hours": 23.07}, "ωB97M-V": {"core_hours": 47.82, "card_hours": 0.01}, "searches, and other runs": {"core_hours": 186.97, "card_hours": 0.11}}}